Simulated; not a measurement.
{"fragment": "Al(CH3)F2", "formula": "AlCH3F2", "face": "Mo(111)", "about": "Part of a network of reactions for the thermal atomic layer deposition of Mo on itself. The slab was cut from the crystal at rev-vdW-DF2's lattice (a = 3.149 Å), and is 9.7 Å thick, with its lowest 50% of atoms held. In rev-vdW-DF2 its surface energy is 8% above that of the lowest face that was tried, (110). In rev-vdW-DF2's tests of this slab with Cl, CO and an adatom, a finer k-mesh than the energies' moved an energy of adsorption by up to 0.03 eV (1.5%), a wider cell (where the site was the same) by 0.010 eV (0.6%), and more held layers by 0.06 eV (3.7%), where the percentages are of those energies' mean size.", "method": "Plane-wave PAW DFT. rev-vdW-DF2 made the structures and vibrations, from starts that learned potentials proposed, and r²SCAN+rVV10, optB88-vdW and RPBE are single points on those structures. optB88-vdW is close kin to rev-vdW-DF2, so their agreement shows little, and RPBE has no dispersion, so it binds large fragments too weakly. A star marks what is adsorbed. Each fragment is alone in its cell on a clean face, where a film that grows is crowded and rough. Energies are electronic, with no zero-point energy unless they say so. The slab is Mo84, with its lowest 42 atoms held, in a cell of 1.20 nm² by 27.5 Å, with a dipole correction. Its k-mesh is 2×2 shifted for structures and 3×3 shifted for energies, which are extrapolated from a Gaussian smearing of 0.2 eV. Each energy had a search for lower electronic states. rev-vdW-DF2's also tested for a magnet, and the other methods have spin only where it found one. Free molecules and solids were relaxed in rev-vdW-DF2 too, in cells and meshes of their own, and each method has one cutoff for them and the slab. Atoms count as bonded within 1.22 times the sum of their covalent radii plus 0.1 Å, and hollows of different stacking aren't told apart. Wavenumbers are with the slab held still, so by the reduced mass the stretch of a bond to one of its atoms is too low, by up to about half where that atom is much the lighter.", "search": "The learned potential PET-MAD relaxed 112 starts, which were made by docking it at random sites. It then tried 64 changes to the lowest. Another learned potential relaxed 144 more starts. DFT relaxed 3 of the proposed structures.", "known_errors": ["Against 9 binding energies of H, O and small molecules on Ru, Rh and Ir, derived from measurements, the mean absolute error was 0.33 eV (29% of the mean size) in rev-vdW-DF2, 0.49 (43%) in r²SCAN+rVV10, 0.33 (29%) in optB88-vdW and 0.29 (25%) in RPBE. In rev-vdW-DF2, all of them were too strong. RPBE's error is mostly that of NH₃ and two alkanes, which it binds too weakly or not at all. In rev-vdW-DF2, 7 differences between them of over 0.2 eV (0.61 on average) were 25% off, and 100% had the right sign. So rev-vdW-DF2 missed our pass mark (0.2 eV and 25%, with differences under 50% off and 85% right in sign). Trends between faces are barely tested. No measured case had a halogen, a precursor or a large ligand, or was on Mo or a compound.", "In all 26 whole reactions that were checked against tabulated enthalpies (of metal halides, carbonyls and RuO₄), all four methods put the way from the gaseous precursor to the film too far uphill, by a mean 1.6 to 1.9 eV a molecule (47% to 57% of the mean size). Their spread doesn't show this error, and how it's shared among the steps is unknown.", "A random 75 early fragments were searched again, about three times as hard and from another seed. In rev-vdW-DF2 that found a state over 0.1 eV lower (3% of a mean formation energy) in 6 of them, by at most 0.8 eV. The larger ones among them had had about 50 to 65 starts on PET-MAD, where later ones have 112."], "first_starts_that_became_something_else_on_PET-MAD": {"AlF2* + CH3*": 3}, "adsorption_energy_eV": {"reaction": "Al(CH3)F2(g) → Al(CH3)F2*", "rev-vdW-DF2": -3.02, "r²SCAN+rVV10": -3.6, "optB88-vdW": -2.94, "RPBE": -2.14, "range": "1.46 eV, 50% of their mean size (0.66 eV without RPBE)", "signs": "agree"}, "formation_energy_eV": {"reaction": "Al(solid) + CH4(g) + 2 HF(g) → Al(CH3)F2* + 1.5 H2(g)", "rev-vdW-DF2": -5.07, "r²SCAN+rVV10": -5.63, "optB88-vdW": -5.29, "RPBE": -4.02, "range": "1.61 eV, 32% of their mean size (0.56 eV without RPBE)", "signs": "agree"}, "desorption": {"about": "Whole, by detailed balance with an ideal gas, assuming that every collision sticks with no barrier, on 15 sites a nm². It may react sooner. The adsorbate's atoms vibrate harmonically on a rigid slab, with imaginary modes and those under 50 cm⁻¹ raised to that, which understates the entropy of what is loosely bound.", "°C": [200, 300, 400], "rev-vdW-DF2_zero_point_change_on_adsorbing_eV": -0.0, "free_energy_of_adsorption_at_10_Pa_eV": {"rev-vdW-DF2": [-1.64, -1.35, -1.08], "r²SCAN+rVV10": [-2.22, -1.94, -1.66], "optB88-vdW": [-1.56, -1.28, -1.0], "RPBE": [-0.76, -0.48, -0.2]}, "log10_rate_constant_per_s": {"rev-vdW-DF2": [-13.5, -8.0, -4.2], "r²SCAN+rVV10": [-19.7, -13.2, -8.6], "optB88-vdW": [-12.7, -7.4, -3.6], "RPBE": [-4.1, -0.3, 2.4], "range": [15.6, 12.9, 11.0], "range_without_RPBE": [7.0, 5.8, 5.0]}}, "in_rev-vdW-DF2": {"bonded": "Al to 7 Mo; C to 1 Mo; F to 1 Mo (×2)", "bonds_to_the_slab_Å": {"Al1–Mo(s)": [2.69, 2.69, 2.92, 2.93, 3.15, 3.17, 3.31], "C2–Mo(s)": [2.29], "F6–Mo(s)": [2.22], "F7–Mo(s)": [2.22]}, "own_bonds_Å": {"Al1–C2": 2.14, "C2–H3": 1.11, "C2–H4": 1.11, "C2–H5": 1.11, "Al1–F6": 1.79, "Al1–F7": 1.79}, "bader_charge_e": -0.42, "bader_charges_e": {"Al1": 1.92, "C2": -0.72, "H3": 0.05, "H4": 0.02, "H5": 0.02, "F6": -0.86, "F7": -0.86}, "work_function_eV": {"clean": 4.27, "with_it": 4.28}, "d_band_centre_of_the_bonded_atoms_when_clean_eV": -0.17, "largest_move_of_a_slab_atom_Å": 0.12, "wavenumbers_cm-1": "95 112 128 164 181 206 217 255 258 343 434 534 548 568 601 1173 1370 1370 2866 2941 2949", "poses_and_their_eV_above_it_on_the_structures_mesh": [["Al to 7 Mo; C to 1 Mo; F to 1 Mo (×2)", 0.0], ["Al to 4 Mo; C to 1 Mo; F to 1 Mo (×2)", 0.65]], "structure_Å": "Al1 0.00 0.00 1.20; C2 -0.60 1.72 2.32; H3 -0.39 1.06 3.18; H4 -1.66 2.03 2.44; H5 0.06 2.60 2.46; F6 -1.01 -1.25 2.00; F7 1.56 -0.35 2.00; Mo(s) 0.05 -0.13 -1.49; Mo(s) 1.73 1.83 -0.72; Mo(s) -2.47 0.37 -0.72; Mo(s) 0.89 -2.55 -0.72; Mo(s) -1.67 -2.11 0.07; Mo(s) -0.81 2.33 0.11; Mo(s) 2.63 -0.62 0.07"}, "run_times": ["a search for a fragment's poses with the learned potential PET-MAD (91 atoms): 483 s on 16 vCPUs (Intel Xeon).", "relaxations with a learned potential, and not DFT (91 atoms): 26 s on one shared H100.", "rev-vdW-DF2 relaxation of a slab, 4 runs (84 to 91 atoms): 71 to 774 s each on 16 vCPUs (AMD EPYC, Intel Xeon).", "rev-vdW-DF2 single point on a slab, with a search for lower electronic states, 3 runs (84 to 91 atoms): 73 to 1,622 s each on 16 vCPUs (AMD EPYC, Intel Xeon).", "r²SCAN+rVV10 single point on a slab, with a search for lower electronic states, 2 runs (84 to 91 atoms): 220 to 273 s each on 16 vCPUs (AMD EPYC).", "optB88-vdW single point on a slab, with a search for lower electronic states, 2 runs (84 to 91 atoms): 70 to 118 s each on 16 vCPUs (AMD EPYC).", "RPBE single point on a slab, with a search for lower electronic states, 2 runs (84 to 91 atoms): 64 to 80 s each on 16 vCPUs (AMD EPYC).", "rev-vdW-DF2 force constants of an adsorbate by finite differences in the DFT code, 2 runs (91 atoms): 436 to 1,719 s each on 16 vCPUs (AMD EPYC, Intel Xeon)."]}